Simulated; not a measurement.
{"formula": "BaV2F8", "space_group": "C2/m", "property": "electric field gradients and quadrupole couplings", "method": {"name": "r²SCAN+U (U = 1 eV on V)", "program": "dft", "known_error": "In our tests on 74 crystals, none a known magnet or with a U, 83 quadrupole couplings lay typically 10% from the measured ones, but small ones can be far off, and in four salts with nearly degenerate d orbitals Fe's Mössbauer splittings were mostly 1.6 to 3 times too large."}, "notes": ["The gradients are for atoms at rest. Vzz is the tensor's principal value of largest size. A coupling is the size of eQVzz/h, for the isotope's tabulated quadrupole moment Q (Stone, IAEA, INDC(NDS)-0833, 2021). A site's number counts its element's sites in the structure's order.", "The gradients are those of the magnetic state, whose order, uneven filling of the orbitals or slight distortion can give a site a gradient or an asymmetry that the structure's symmetry forbids. Where it makes a site's atoms differ, the largest is given. An NQR line leaves out the hyperfine field of that order, which would split it.", "The remaining notes are on the crystal's structure and ground state.", "In our tests on five chlorides and bromides, the gap in r²SCAN with a U was up to 1.5 eV too narrow. We have tested no fluoride, whose gap may be several eV too narrow.", "r²SCAN+U can choose the wrong magnetic order, or give one to a crystal that really has none.", "With a U, an order of the d orbitals can distort a crystal far more than it really does."], "caution": "The crystal's structure or ground state is in some doubt; see the notes after the results.", "values": {"sites": {"Ba": {"Vzz_1e21_V_per_m2": 1.5, "asymmetry": 0.28, "isotope": "137Ba", "quadrupole_coupling_size_MHz": 8.54, "highest_NQR_line_MHz": 4.33}, "V": {"Vzz_1e21_V_per_m2": 8.55, "asymmetry": 0.27, "Vzz_axis": "along a", "isotope": "51V", "quadrupole_coupling_size_MHz": 10.8, "highest_NQR_line_MHz": 2.29}, "F1": {"Vzz_1e21_V_per_m2": 11.0, "asymmetry": 0.13}, "F2": {"Vzz_1e21_V_per_m2": -7.53, "asymmetry": 0.35}, "F3": {"Vzz_1e21_V_per_m2": 5.87, "asymmetry": 0.47}}}, "structure": {"cell": {"a": 9.157, "b": 8.989, "c": 3.964, "beta": 114.57}, "sites": [["Ba", "2a", 0, 0, 0], ["V", "4h", 0, 0.3275, 0.5], ["F", "4g", 0, 0.3195, 0], ["F", "4i", 0.3494, 0, 0.3429], ["F", "8j", 0.1496, 0.1698, 0.6453]], "relaxed_in": "r²SCAN+U (U = 1 eV on V)", "starting_structure": "a calculated one from the Alexandria database"}, "ground_state": {"method": "r²SCAN+U", "program": "dft", "energy_above_hull_meV_per_atom": 64, "magnetic_order": "antiferromagnetic"}, "notes_on_the_results": {"notes": ["By Löwdin's projections, V's d orbitals hold 3.07 electrons, and dxy + dx²−y² − (dxz + dyz)/2 − dz² is +0.47, with z along the axis of Vzz. These counts move charge from anions to cations, so they compare only between sites with like neighbours, and to about 0.03 electron. A positive imbalance makes Vzz more positive, but uneven p orbitals, which aren't counted, often outweigh it.", "The remaining notes are on the crystal's structure and ground state.", "The crystal's relaxation began in space group Immm with 11 atoms in the primitive cell, and didn't keep that symmetry.", "The electrons with a U may settle in several states, and this is the lowest that a search found in this cell."]}, "run_times": {"this_property": ["r²SCAN+U single point with electric field gradients (22 atoms, 144 k-points, spin-polarised): 40 s on 16 vCPUs (AMD EPYC).", "r²SCAN+U single point (22 atoms, 144 k-points, spin-polarised): 49 s on 16 vCPUs (AMD EPYC).", "Together these used 24 vCPU-minutes."]}}